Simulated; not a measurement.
{"formula": "Mg8Ag2In", "space_group": "Imm2", "property": "orbital make-up of the electronic states", "method": {"name": "r²SCAN, with Löwdin's projections of the states", "program": "our DFT code", "known_error": "In our tests on 61 crystals, our DFT code and VASP agreed within 0.05 eV on a centre and 1 point on a share nine times in ten, but another choice of orbitals often changes a share by 10 to 60% of itself, and typically moves a centre by 0.1 eV, or by 0.3 for an early metal's d and 0.7 for a metal's p."}, "notes": ["Our DFT code projects the states on free atoms' orbitals, made orthogonal by Löwdin's method, and our own script averages over energy, so counts and shares are approximate.", "A shell's centre is the mean energy of the middle 80% of its filled states, over all its element's atoms, and its marks are the means around their 10% and 90% points. Its count includes its share of the bonds, so a formally empty shell has one too.", "Energies are from the Fermi level, and states are counted down to −12 eV, or −17 for In 5s and In 5p. A shell may have gaps between its marks, so its centre is a mean and needn't be a level. Weight in a distant band can pull a mark far out, and the centre too.", "Densities of states are of both spins, and are converged to about 5%, except beside narrow peaks and in dips. Those at the Fermi level are averaged over about 0.1 eV, so beside a steep edge they take in its tail.", "These states are calculated without spin–orbit coupling, which would split In 5p."], "caution": "Some of these results are doubtful; see the notes after them.", "structure": {"cell": {"a": 4.737, "b": 14.146, "c": 6.926}, "sites": [["Mg", "2a", 0, 0, 0], ["Mg", "2b", 0, 0.5, 0.2105], ["Mg", "4d", 0, 0.1647, 0.6858], ["Mg", "4d", 0, 0.2034, 0.1419], ["Mg", "4d", 0, 0.3794, 0.8444], ["Ag", "4d", 0, 0.3404, 0.4419], ["In", "2a", 0, 0, 0.421]], "relaxed_in": "r²SCAN", "starting_structure": "a calculated one from the Alexandria database"}, "values": {"filled_shells": {"Ag 4d": {"electrons_per_atom": 9.9, "centre_eV": -5.46, "lower_mark_eV": -5.7, "upper_mark_eV": -5.1}, "In 5s": {"electrons_per_atom": 1.7, "centre_eV": -6.03, "lower_mark_eV": -7.9, "upper_mark_eV": -2.4}, "In 5p": {"electrons_per_atom": 4.0, "centre_eV": -2.53, "lower_mark_eV": -5.1, "upper_mark_eV": -0.7}}, "states_at_the_fermi_level_per_eV_per_atom": 0.3, "mean_states_per_eV_per_atom_in_ranges_from_the_fermi_level": {"−1.5 to 0 eV": 0.34, "−0.3 to 0 eV": 0.29, "0 to 0.3 eV": 0.31, "0 to 1.5 eV": 0.35}, "shares_at_the_fermi_level_percent": {"In 5p": 14, "In 5s": 2, "Ag 4d": 1, "the rest": 83}, "states_at_the_fermi_level_per_eV_per_atom_of_its_element": {"Ag 4d": 0.021, "In 5s": 0.059, "In 5p": 0.48}}, "ground_state": {"method": "r²SCAN", "program": "our DFT code", "energy_above_hull_meV_per_atom": 34, "magnetic_order": "none"}, "notes_on_the_results": {"notes": ["Within 1.5 eV of the Fermi level the density of states, per eV and atom and averaged over about 0.1 eV, is highest (0.41) at +1.35 eV. Within 1.5 eV of the Fermi level it is lowest (0.29) at −0.45 eV.", "The rest of the states lies in shells that aren't named, such as most elements' outer s, or in no orbital, as between the atoms. At the Fermi level it is so large that the named shells are a poor description. Most metals' empty p shells aren't projected on, so their neighbours' counts and shares take in part of that weight.", "The remaining notes are on the crystal's structure and ground state.", "The crystal's relaxation began in space group C2 with 11 atoms in the primitive cell, and ended within 0.03 Å of the higher symmetry of space group Imm2."]}, "run_times": {"this_property": ["Our DFT code, r²SCAN single point with density of states (11 atoms, 288 k-points, 1,815-point k-mesh for the density of states): 85 s on 16 vCPUs (AMD EPYC)."]}}